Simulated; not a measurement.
{"material": "amorphous SiO₂/largely crystalline HfO₂ with an oxide layer of 75% Tc and 25% Ge", "family": "dipole layers between amorphous silica and largely crystalline hafnia", "design": {"dopant": "Ge", "codopant": "Tc", "share": 75}, "added_cations_1e14_per_cm2": {"Ge": 1.81, "Tc": 5.44}, "method": "Learned potentials made this structure. NEP89 quenched the two films, and PET-MAD relaxed them, and then, with every mass set to 25 u, melted the middle of the stack at 5000 K, held it at 3200 K for 4.5 ps, cooled it to 1400 K in 9 ps and then to 100 K, and relaxed it. r²SCAN at 500 eV (PAW, Γ point, dipole correction) then relaxed it for up to 12 steps, towards 0.12 eV/Å. Atoms tagged 0 stayed where the potentials put them, and those tagged 2 moved as one body. The undoped stacks' and crystalline oxides' values were calculated beforehand in the DFT code, with the same PAW files. A threshold shift is the vacuum step of a blank, which is the same stack with a layer of HfO₂, less this stack's. In trials with Tc alone, no chain of bonds joined the silica to the hafnia in 8 of 11 cells. The shift of such a cell is that of two separate faces with the oxide between them, and not of a bonded gate stack.", "check_against_measurements": "This method missed its check: for six elements, differences between mean shifts were 0.32 V off, where 0.25 was allowed and predicting no change gives 0.44. That supports a large change's direction, and not its size. The other quantities are unchecked. No measured shift was compared for Ge. No measured shift was compared for Tc.", "limits": "There is no silicon channel, gate metal or fixed charge, and the layer was put at the interface by hand. The potentials have no explicit long-range electrostatics. PET-MAD's energies favour large dipoles more than r²SCAN's do, so it probably exaggerates differences between layers. The slab's free faces can set its gap. The melt's height is fixed by an assumed volume for each oxide, which the added thickness mostly repeats.", "note": "This is one small glass. Its step scatters from glass to glass by 0.6 to 1.2 V, depending on the layer, so only the mean of many is a prediction. A state's shares are as the DFT code divides it among the atoms, and another division would give other shares.", "zero_of_the_shifts": "The blank only adds HfO₂ to HfO₂, which should shift nothing, yet its vacuum step lies 0.26 ± 0.05 V from that of the stack with no layer, for an unknown cause. So the zero of these shifts is unsure by about that much, and those from the blank were mostly more negative than the measured ones.", "r2SCAN": {"vacuum_step_hafnia_less_silica_eV": -1.936, "slab_gap_eV": 1.046, "highest_filled_state_shares": {"O": 0.95, "Si": 0.0, "Hf": 0.05, "Tc": 0.0, "Ge": 0.0}, "lowest_empty_state_shares": {"O": 0.49, "Si": 0.0, "Hf": 0.02, "Tc": 0.49, "Ge": 0.0}, "threshold_shift_V": 0.343, "largest_force_left_eV_per_angstrom": 0.289, "dopants": {"Ge": {"effective_coordination_number": 3.96, "oxygen_bond_angstrom": 1.744, "share_of_its_oxygens_on_Si": 0.25, "share_of_its_oxygens_on_Hf": 0.38}, "Tc": {"effective_coordination_number": 3.88, "oxygen_bond_angstrom": 1.715, "share_of_its_oxygens_on_Si": 0.0, "share_of_its_oxygens_on_Hf": 0.4}}, "Si_O_Si_bridges": 47, "oxygens_on_one_Si": 2, "O_O_bonds": 0}, "structure_from_the_learned_potentials": {"cell_angstrom": [10.5, 10.5, 32.0], "elements": "O O O Si O O Si O O Si Si Si O O Si Si O Si O Si O Si Si Si O O Si O Si O O O Si Si O O Si O O Si O O Si O O O O O O O O O O Si O Si Si O O Si O O O O O O O O Si O O O O O O O Hf Hf Hf Hf Hf Hf O Hf O Hf O O O O Hf O Hf O O O Hf O O Hf O O O O O O Hf Hf O O O O Hf Hf O O O O O O O O O O Hf O O O O O Hf Hf Hf Hf O Hf O Hf O O O O O Hf O O O O O O O Tc O O O O Tc O O Tc Ge O O O O O O O O Ge O O O O Tc Tc Tc", "tags": "100100001000001110111101111100100010100001000010111100110001100001110101211222212111111212221122221122111111212121212111212221212211222212121221111111111111111111111111111111111", "positions_angstrom": [[9.903, 9.705, 13.973], [1.394, 6.51, 7.696], [8.62, 4.161, 5.439], [0.454, 6.56, 11.284], [8.257, 10.079, 8.978], [5.277, 7.773, 5.91], [3.845, 8.242, 6.478], [9.301, 0.424, 6.877], [5.09, 8.368, 10.397], [4.896, 7.31, 9.189], [1.675, 0.043, 9.064], [8.517, 4.153, 8.567], [9.757, 8.275, 7.61], [2.667, 0.768, 8.027], [8.443, 9.988, 10.646], [7.049, 2.27, 11.309], [5.708, 2.376, 12.225], [6.628, 7.547, 6.764], [4.277, 5.965, 9.871], [2.767, 0.227, 12.058], [4.051, 2.268, 10.182], [7.443, 7.632, 12.568], [4.367, 3.67, 6.481], [4.681, 8.327, 11.979], [9.974, 10.042, 11.237], [9.906, 5.458, 11.851], [8.408, 4.971, 11.475], [0.516, 7.841, 12.283], [2.022, 5.938, 6.313], [6.277, 7.185, 8.331], [7.931, 8.582, 11.317], [3.202, 4.806, 6.347], [3.911, 0.792, 7.017], [8.727, 9.536, 7.528], [6.552, 2.581, 9.776], [3.847, 7.892, 8.082], [0.184, 9.411, 12.589], [3.892, 2.138, 6.058], [4.679, 3.568, 8.071], [0.535, 7.675, 8.416], [0.061, 2.708, 6.607], [8.076, 3.419, 11.836], [7.195, 4.681, 6.109], [7.486, 8.92, 6.696], [1.434, 8.998, 8.66], [0.747, 5.16, 5.597], [8.308, 7.653, 13.935], [3.81, 9.864, 6.236], [10.496, 7.106, 9.828], [7.665, 0.771, 11.288], [5.966, 8.162, 12.921], [3.154, 1.739, 12.5], [7.202, 4.192, 7.647], [10.064, 4.243, 6.258], [7.384, 6.075, 12.082], [3.451, 5.728, 11.274], [5.148, 2.332, 8.999], [7.341, 6.294, 6.048], [0.371, 0.977, 8.863], [4.191, 2.715, 11.74], [2.326, 0.104, 10.514], [2.702, 7.331, 5.724], [9.688, 4.899, 7.71], [8.979, 2.593, 8.683], [5.714, 4.137, 5.631], [1.854, 5.778, 11.077], [3.869, 4.295, 11.902], [8.266, 5.012, 9.872], [9.943, 1.676, 7.732], [3.78, 7.0, 12.228], [5.21, 1.019, 8.012], [4.002, 9.728, 12.35], [9.916, 0.733, 26.561], [6.611, 7.266, 22.701], [1.948, 0.136, 16.763], [1.167, 3.126, 24.546], [2.919, 4.544, 25.027], [1.167, 1.881, 26.133], [8.172, 7.126, 26.136], [10.147, 0.224, 21.277], [6.419, 4.545, 25.026], [8.92, 8.213, 18.73], [6.896, 1.958, 22.621], [8.418, 8.11, 22.253], [7.963, 7.181, 20.44], [2.831, 10.357, 21.106], [5.075, 6.14, 20.7], [8.178, 8.375, 24.554], [5.066, 7.124, 18.275], [1.168, 5.654, 24.746], [9.92, 9.79, 25.039], [1.17, 8.375, 24.553], [0.971, 3.188, 22.278], [7.88, 2.38, 14.551], [9.923, 8.422, 26.516], [2.918, 8.424, 26.509], [8.168, 1.879, 26.131], [2.916, 3.176, 26.502], [9.477, 2.066, 21.79], [6.821, 5.834, 19.607], [9.917, 3.175, 26.507], [4.667, 0.405, 24.743], [3.032, 9.337, 22.915], [9.66, 9.786, 22.923], [6.816, 0.558, 20.268], [3.421, 6.605, 22.678], [8.207, 3.618, 22.271], [0.937, 5.31, 19.132], [4.67, 5.658, 24.738], [2.512, 8.264, 18.29], [6.416, 3.175, 26.497], [5.404, 1.85, 18.712], [2.916, 9.792, 25.036], [4.825, 7.985, 22.494], [2.923, 5.981, 26.555], [0.159, 4.645, 17.371], [8.17, 0.402, 24.747], [9.914, 4.383, 22.937], [6.316, 4.432, 22.861], [6.31, 7.729, 15.751], [2.918, 0.735, 26.558], [7.459, 10.097, 15.146], [1.166, 0.403, 24.748], [4.665, 3.132, 24.543], [6.418, 9.793, 25.035], [6.372, 9.742, 22.72], [6.42, 5.982, 26.554], [10.303, 6.923, 18.914], [8.174, 3.126, 24.545], [8.171, 5.655, 24.743], [3.426, 7.052, 19.566], [4.472, 4.777, 22.142], [4.666, 1.881, 26.127], [4.671, 7.128, 26.133], [9.919, 5.98, 26.559], [9.92, 4.541, 25.031], [10.08, 7.117, 22.5], [1.17, 7.127, 26.138], [2.744, 4.075, 22.83], [6.421, 8.424, 26.507], [0.72, 4.011, 20.558], [4.669, 8.38, 24.551], [6.416, 0.735, 26.556], [1.448, 7.658, 22.411], [4.418, 1.161, 21.672], [1.526, 10.229, 12.917], [10.376, 0.259, 18.955], [10.129, 1.607, 16.49], [2.865, 5.376, 18.692], [5.833, 4.489, 18.232], [0.192, 6.623, 15.268], [4.622, 3.321, 18.689], [4.195, 3.608, 20.443], [1.496, 1.3, 21.646], [3.027, 0.37, 19.173], [7.588, 1.654, 17.18], [10.104, 5.095, 15.708], [4.648, 9.478, 17.008], [1.162, 9.23, 21.113], [7.092, 1.334, 15.598], [3.129, 9.789, 17.823], [7.743, 4.338, 20.494], [0.172, 3.966, 14.596], [9.292, 8.694, 16.706], [5.43, 1.591, 15.507], [3.52, 3.138, 17.449], [8.419, 5.122, 15.668], [8.865, 9.383, 20.522], [1.301, 2.513, 18.361], [8.817, 8.905, 15.067], [4.21, 8.763, 20.693], [7.072, 9.403, 18.085], [7.49, 6.93, 17.984], [1.805, 6.634, 20.694], [6.043, 8.248, 17.305], [6.1, 0.734, 21.753], [0.697, 1.124, 17.668]]}, "structure_after_r2SCAN": {"cell_angstrom": [10.5, 10.5, 32.0], "elements": "O O O Si O O Si O O Si Si Si O O Si Si O Si O Si O Si Si Si O O Si O Si O O O Si Si O O Si O O Si O O Si O O O O O O O O O O Si O Si Si O O Si O O O O O O O O Si O O O O O O O Hf Hf Hf Hf Hf Hf O Hf O Hf O O O O Hf O Hf O O O Hf O O Hf O O O O O O Hf Hf O O O O Hf Hf O O O O O O O O O O Hf O O O O O Hf Hf Hf Hf O Hf O Hf O O O O O Hf O O O O O O O Tc O O O O Tc O O Tc Ge O O O O O O O O Ge O O O O Tc Tc Tc", "tags": "100100001000001110111101111100100010100001000010111100110001100001110101211222212111111212221122221122111111212121212111212221212211222212121221111111111111111111111111111111111", "positions_angstrom": [[9.793, 9.589, 13.948], [1.394, 6.51, 7.696], [8.62, 4.161, 5.439], [0.422, 6.558, 11.288], [8.257, 10.079, 8.978], [5.277, 7.773, 5.91], [3.845, 8.242, 6.478], [9.301, 0.424, 6.877], [5.04, 8.389, 10.389], [4.896, 7.31, 9.189], [1.675, 0.043, 9.064], [8.517, 4.153, 8.567], [9.757, 8.275, 7.61], [2.667, 0.768, 8.027], [8.409, 9.977, 10.626], [7.025, 2.25, 11.31], [5.676, 2.367, 12.216], [6.628, 7.547, 6.764], [4.254, 5.976, 9.879], [2.7, 0.238, 12.079], [4.038, 2.258, 10.172], [7.357, 7.566, 12.417], [4.367, 3.67, 6.481], [4.621, 8.339, 11.962], [9.927, 10.025, 11.239], [9.815, 5.515, 11.88], [8.347, 4.96, 11.454], [0.534, 7.845, 12.278], [2.022, 5.938, 6.313], [6.277, 7.185, 8.331], [7.9, 8.536, 11.223], [3.202, 4.806, 6.347], [3.911, 0.792, 7.017], [8.727, 9.536, 7.528], [6.546, 2.578, 9.779], [3.847, 7.892, 8.082], [0.139, 9.398, 12.574], [3.892, 2.138, 6.058], [4.679, 3.568, 8.071], [0.535, 7.675, 8.416], [0.061, 2.708, 6.607], [8.057, 3.404, 11.818], [7.195, 4.681, 6.109], [7.486, 8.92, 6.696], [1.434, 8.998, 8.66], [0.747, 5.16, 5.597], [8.264, 7.442, 13.751], [3.81, 9.864, 6.236], [10.494, 7.099, 9.827], [7.612, 0.736, 11.292], [5.949, 8.211, 12.857], [3.117, 1.744, 12.499], [7.202, 4.192, 7.647], [10.064, 4.243, 6.258], [7.212, 6.027, 11.926], [3.422, 5.723, 11.274], [5.148, 2.332, 8.999], [7.341, 6.294, 6.048], [0.371, 0.977, 8.863], [4.162, 2.706, 11.726], [2.284, 0.093, 10.534], [2.702, 7.331, 5.724], [9.688, 4.899, 7.71], [8.979, 2.593, 8.683], [5.714, 4.137, 5.631], [1.816, 5.756, 11.114], [3.843, 4.287, 11.894], [8.281, 5.017, 9.858], [9.943, 1.676, 7.732], [3.761, 6.99, 12.237], [5.21, 1.019, 8.012], [3.912, 9.71, 12.381], [9.278, -0.324, 25.999], [5.981, 6.272, 22.159], [1.392, -0.72, 16.247], [0.528, 2.069, 23.983], [2.281, 3.486, 24.464], [0.528, 0.824, 25.571], [7.534, 6.068, 25.574], [9.537, -0.722, 20.783], [5.78, 3.487, 24.464], [8.396, 7.307, 18.242], [6.312, 0.947, 21.826], [7.792, 7.129, 21.709], [7.239, 6.338, 19.88], [2.184, 9.343, 20.556], [4.471, 5.158, 20.111], [7.54, 7.318, 23.991], [4.582, 6.263, 17.707], [0.53, 4.597, 24.184], [9.281, 8.732, 24.477], [0.532, 7.318, 23.991], [0.35, 2.196, 21.73], [7.691, 1.906, 14.204], [9.284, 7.364, 25.953], [2.28, 7.366, 25.947], [7.53, 0.821, 25.569], [2.278, 2.119, 25.939], [8.863, 1.112, 21.237], [6.236, 4.944, 18.984], [9.279, 2.117, 25.944], [4.029, -0.652, 24.18], [2.386, 8.296, 22.343], [9.035, 8.769, 22.388], [5.962, -0.649, 19.628], [2.803, 5.573, 22.114], [7.584, 2.675, 21.67], [0.342, 4.334, 18.577], [4.031, 4.601, 24.176], [1.974, 7.344, 17.704], [5.777, 2.118, 25.935], [4.903, 0.955, 18.112], [2.278, 8.734, 24.473], [4.19, 6.959, 21.93], [2.284, 4.924, 25.992], [-0.484, 3.751, 16.804], [7.532, -0.656, 24.185], [9.287, 3.394, 22.377], [5.674, 3.384, 22.285], [5.898, 6.968, 15.177], [2.279, -0.322, 25.995], [7.25, 9.718, 15.099], [0.527, -0.654, 24.186], [4.027, 2.074, 23.98], [5.779, 8.735, 24.472], [5.718, 8.751, 22.169], [5.781, 4.924, 25.991], [9.663, 5.926, 18.496], [7.535, 2.069, 23.983], [7.532, 4.597, 24.18], [2.869, 6.066, 18.94], [3.842, 3.773, 21.546], [4.028, 0.824, 25.565], [4.033, 6.07, 25.57], [9.28, 4.922, 25.996], [9.281, 3.484, 24.468], [9.443, 6.115, 21.868], [0.531, 6.069, 25.575], [2.135, 3.051, 22.258], [5.782, 7.366, 25.944], [0.159, 3.036, 20.011], [4.031, 7.323, 23.988], [5.777, -0.322, 25.993], [0.82, 6.649, 21.816], [3.756, 0.165, 21.182], [1.438, 10.27, 12.942], [9.931, -0.503, 18.583], [9.547, 0.714, 16.106], [2.26, 4.435, 18.047], [5.183, 3.613, 17.648], [0.373, 5.801, 14.984], [4.029, 2.377, 18.068], [3.568, 2.628, 19.819], [0.89, 0.3, 21.142], [2.448, -0.55, 18.638], [7.172, 1.552, 16.88], [9.991, 4.361, 15.086], [4.114, 8.598, 16.478], [0.526, 8.235, 20.539], [6.837, 0.988, 15.318], [2.559, 8.884, 17.269], [7.171, 3.486, 19.922], [0.181, 3.203, 14.075], [9.118, 8.156, 16.494], [5.185, 1.156, 15.044], [2.972, 2.157, 16.799], [8.392, 4.657, 14.616], [8.251, 8.486, 19.982], [0.816, 1.701, 17.818], [8.687, 8.661, 14.904], [3.595, 7.796, 20.136], [6.6, 8.53, 17.484], [6.987, 6.067, 17.37], [1.265, 5.678, 20.09], [5.532, 7.417, 16.727], [5.415, -0.319, 21.155], [0.194, 0.277, 17.227]]}, "run_times": ["melt and quench of 2 cells with the learned potential PET-MAD, 64 runs (177 atoms): 2,318 to 9,558 s each on 4 vCPUs (AMD EPYC, Intel Xeon).", "r²SCAN relaxation, 124 runs (177 atoms): 171 to 2,116 s each on 16 vCPUs (AMD EPYC, Intel Xeon).", "HSE06 single point, 3 runs (177 atoms): 938 to 993 s each on 16 vCPUs (AMD EPYC)."]}